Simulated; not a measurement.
{"formula": "Er2V2O7", "space_group": "Fd-3m", "property": "magnetic ordering temperature, exchange couplings and magnons", "method": {"name": "r²SCAN+U (U = 1 eV on V) fit to collinear orders' energies, with a classical Monte Carlo", "program": "Our DFT code and UppASD 6.0.2", "known_error": "On oxides and fluorides with a U it was mostly too low, and came within a quarter of the measured ordering temperature for 7 of 9 in our first test but only 1 of 11 in a second, where it gave 0.1 to 2 times the measured one, and it was far too high for a ferromagnetic iodide."}, "notes": ["The couplings are from the energies of collinear orders, with the relaxed crystal held. 10 runs were made, in cells of up to 44 atoms. The k-meshes have 32 to 64 points.", "The magnons are from linear spin-wave theory without anisotropy.", "The Curie–Weiss temperature is much rougher than an ordering temperature, and can have the wrong sign where couplings compete.", "A coupling's neighbours are the number of such pairs that an atom of its first site has, on average.", "With the same couplings, quantum spins S would have mean-field and Curie–Weiss temperatures (S + 1)/S times as large as these classical ones.", "With a U the couplings and magnons may still be too strong. Classical spins order too low, which can hide that in the temperature.", "The remaining notes are on the crystal's structure and ground state.", "Er is calculated as trivalent, with its 4f electrons held in the core, so their moment and levels are left out. Its PAW file is pslibrary's, regenerated with an added f projector that was set by agreement with VASP.", "r²SCAN+U can choose the wrong magnetic order, or give one to a crystal that really has none.", "A U can give moments to a compound with one d electron that really has none, as it does the metal SrVO₃, and VO₂, whose ions really pair."], "caution": "The crystal's structure or ground state is in some doubt; see the notes after the results.", "values": {"curie_temperature_without_4f_moments_K": 60, "mean_field_temperature_without_4f_moments_K": 87, "curie_weiss_temperature_without_4f_moments_K": 87, "model_keeps_the_order": true, "magnon_bandwidth_meV": 60, "spin_wave_stiffness_meV_Å2": 106, "exchange_stiffness_pJ_per_m": 0.69, "mean_spins_with_what_they_induce_μB": {"V": 1.0}, "chief_couplings": [{"pair": "V–V", "distance_Å": 3.51, "neighbours": 6, "J_meV": 3.56}, {"pair": "V–V", "distance_Å": 6.08, "neighbours": 12, "J_meV": 0.03}, {"pair": "V–V", "distance_Å": 7.03, "neighbours": 12, "J_meV": 0.07}]}, "structure": {"origin_choice": 2, "cell": {"a": 9.935}, "sites": [["Er", "16c", 0, 0, 0], ["V", "16d", 0.5, 0.5, 0.5], ["O", "8a", 0.125, 0.125, 0.125], ["O", "48f", 0.4184, 0.125, 0.125]], "relaxed_in": "r²SCAN+U (U = 1 eV on V)", "starting_structure": "a calculated one from the Materials Project"}, "ground_state": {"method": "r²SCAN+U", "program": "our DFT code", "energy_above_hull_meV_per_atom": 37, "magnetic_order_without_4f_moments": "ferromagnetic"}, "notes_on_the_results": {"notes": ["They are fitted to E = −Σ J e·e over pairs of unit vectors, so a positive J favours parallel spins. There are 4 couplings, out to 7.0 Å, which take in those of longer bonds. The fit misses the energies by 0.01 meV per spin, where those energies span 15 meV per spin. The 4f spins of Er are left out, since those electrons are held in the core. So these results are for the other spins alone. In the real crystal the 4f spins couple to those, which can change the order, its temperature and its magnons, most where the other spins' own couplings are weak.", "All of one atom's couplings add up to: V +22.6 meV.", "In the model this order is stable against every small turn, so no spiral, canting or other order lies lower.", "The remaining notes are on the crystal's structure and ground state.", "Learned potentials relaxed some other structures of this formula and put them higher, and DFT didn't calculate them, so one may still be lower."]}, "run_times": {"this_property": ["Our DFT code, r²SCAN+U single point, 3 runs (22 atoms, 4×4×4 k-mesh, spin-polarised): 17 to 27 s each on 4 vCPUs (AMD EPYC), summing to 65 s.", "Our DFT code, r²SCAN+U single point, 7 runs (44 atoms, spin-polarised): from 16 s to 32 s (both of those: 32 k-points) on 16 vCPUs (AMD EPYC), summing to 2.9 min.", "UppASD, classical Heisenberg Monte Carlo temperature scan with the model's ground state and spin waves (4 spins and 60 couplings per cell, supercells of some thousands of spins): 26 s on 16 vCPUs (AMD EPYC).", "Together these used 57 vCPU-minutes."]}}